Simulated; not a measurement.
{"formula": "V2O3F", "space_group": "Imma", "property": "lattice thermal conductivity", "of": {"temperature_K": 600}, "method": {"name": "the phonons' Boltzmann equation with three-phonon, four-phonon and isotope scattering but none by spins, and wave-like tunnelling between branches, on forces from r²SCAN+U", "program": "The DFT code, phono3py 4.13 and FourPhonon 1.3, with our own scripts for the force constants", "known_error": "In our test of r²SCAN near 300 K on 44 crystals that are bonded in three dimensions, it lay typically 13% above single crystals' measured values and 50% above polycrystals', and one in ten was off by a factor of 2. None of those was a metal or a magnet, or held hydrogen."}, "notes": ["The crystal is taken as perfectly ordered, and any mixing of its elements on one kind of site, as in a solid solution, would usually lower the conductivity, and greatly if their masses differ widely.", "The conductivity is a mean over directions, for the perfect lattice as it is at 0 K, whether or not that survives to this temperature.", "The force constants were fitted to the forces in 118 randomly displaced supercells, with Born charges found by perturbation theory with PBEsol+U, on the crystal as relaxed in that, with a U of 2.4 eV on V.", "The forces are those of the ferromagnetic state that was calculated, at 0 K. Heat that the spins carry is left out, and so is their scattering of phonons. That scattering would lower the lattice's part, above all where the spins are disordered. In our test at 300 K, MnF₂, MnO and MnTe, and NiO and Fe₂O₃ with a U, came out at 0.7 to 1.4 times their measured conductivities, but Cr₂O₃ at 3.4 times.", "The strongest bonds set the cubic forces' share, which says little of a loosely held atom.", "The carriers' medians are weighted by the heat that each mode carries, and that of the free path needn't be the product of the other two. These medians follow whichever modes still carry the heat, so more scattering can raise them.", "The carriers' speed along a direction is only its part that way, and the figures that name no direction are of the mean.", "Branches are counted from the lowest at each wavevector.", "The phonons' mesh has 686 wavevectors, and a listed mode's share of the heat is that of all its equivalent wavevectors together. The modes nearest Γ also stand for the longer waves that the mesh misses, so their shares, and those of the lowest frequencies, depend on the mesh.", "Tunnelling between branches is in the conductivity, and is left out of the shares of the heat and of the medians.", "An element's sites are numbered in the order in which the structure lists them.", "The heat capacity and the diffusivity too are the vibrations' alone.", "Wavevectors q are in the reciprocal axes of the conventional cell.", "The remaining notes are on the crystal's structure and ground state.", "In our tests on oxides, the gap in r²SCAN with a U missed measured ones by 0.5 eV on average, and was about as often too wide as too narrow.", "r²SCAN+U can choose the wrong magnetic order, or give one to a crystal that really has none."], "structure": {"cell": {"a": 5.929, "b": 6.29, "c": 6.759}, "sites": [["V", "4c", 0.25, 0.25, 0.25], ["V", "4e", 0, 0.25, 0.7044], ["O", "4e", 0, 0.25, 0.4443], ["O", "8g", 0.25, 0.5566, 0.25], ["F", "4e", 0, 0.25, 0.0477]], "relaxed_in": "r²SCAN+U (U = 1 eV on V)", "starting_structure": "a calculated one from the Materials Project"}, "values": {"conductivity_W_per_m_K": 7.4, "conductivity_by_axis_W_per_m_K": {"a": 11, "b": 7.6, "c": 4.0}, "isotopically_pure_conductivity_W_per_m_K": 7.4, "conductivity_in_100_nm_grains_W_per_m_K": 6.0, "conductivity_by_axis_within_one_100_nm_grain_W_per_m_K": {"a": 8.7, "b": 6.0, "c": 3.3}, "frequency_below_which_heat_is_carried_in_100_nm_grains_cm-1": {"50%": 140, "90%": 350}, "percent_of_heat_by_the_lowest_three_branches_in_100_nm_grains": 59, "lattice_thermal_diffusivity_mm2_per_s": 2.0, "isochoric_heat_capacity_MJ_per_m3_K": 3.65, "heat_carriers": {"median_free_path_nm": 12, "median_speed_km_per_s": 4.0, "median_lifetime_ps": 2.8, "percent_of_heat_capacity_that_carries_half_the_heat": 1.5}, "heat_carriers_along_the_best_direction": {"median_speed_km_per_s": 3.6, "median_lifetime_ps": 2.5, "percent_of_heat_capacity_that_carries_half_the_heat": 1.2}, "heat_carriers_along_the_worst_direction": {"median_speed_km_per_s": 2.3, "median_lifetime_ps": 2.3, "percent_of_heat_capacity_that_carries_half_the_heat": 0.96}, "frequency_below_which_heat_is_carried_cm-1": {"50%": 112, "90%": 329}, "percent_of_heat_by_frequency_cm-1": {"0 to 50": 15, "50 to 100": 30, "100 to 150": 20, "150 to 200": 11, "200 to 250": 5, "250 to 300": 6, "300 to 350": 5, "350 to 400": 3, "400 to 450": 1, "over 450": 4}, "percent_of_heat_by_branch": {"1": 16, "2": 30, "3": 20, "4": 5, "5": 2, "6": 3, "7 to 36": 24}, "modes_that_carry_the_most_heat": [{"branch": 3, "at": "q = (1/7, 0, 0)", "equivalent_wavevectors": 2, "frequency_cm-1": 73, "speed_km_per_s": 8.9, "lifetime_ps": 16, "percent_of_heat": 3.6}, {"branch": 3, "at": "q = (0, 1/7, 1/7)", "equivalent_wavevectors": 4, "frequency_cm-1": 81, "speed_km_per_s": 9.0, "lifetime_ps": 7.5, "percent_of_heat": 2.7}, {"branch": 3, "at": "q = (1/7, 1/7, 0)", "equivalent_wavevectors": 4, "frequency_cm-1": 97, "speed_km_per_s": 8.3, "lifetime_ps": 6.5, "percent_of_heat": 2.1}, {"branch": 2, "at": "q = (1/7, 0, 1/7)", "equivalent_wavevectors": 4, "frequency_cm-1": 44, "speed_km_per_s": 4.3, "lifetime_ps": 22, "percent_of_heat": 1.9}, {"branch": 3, "at": "q = (0, 1/7, 0)", "equivalent_wavevectors": 2, "frequency_cm-1": 76, "speed_km_per_s": 9.7, "lifetime_ps": 7.6, "percent_of_heat": 1.9}, {"branch": 2, "at": "q = (1/7, 0, 0)", "equivalent_wavevectors": 2, "frequency_cm-1": 37, "speed_km_per_s": 4.6, "lifetime_ps": 30, "percent_of_heat": 1.9}, {"branch": 2, "at": "q = (0, 1/7, 0)", "equivalent_wavevectors": 2, "frequency_cm-1": 35, "speed_km_per_s": 4.5, "lifetime_ps": 34, "percent_of_heat": 1.8}, {"branch": 2, "at": "q = (1/7, 1/7, 0)", "equivalent_wavevectors": 4, "frequency_cm-1": 62, "speed_km_per_s": 5.4, "lifetime_ps": 12, "percent_of_heat": 1.6}], "heat_capacity_weighted_anharmonic_linewidth_percent_of_frequency": 2.6, "cubic_forces_at_classical_thermal_displacements_percent_of_harmonic": 21, "four_phonon_percent_of_heat_carrying_phonons_scattering": 12, "tunnelling_percent_of_conductivity": 10}, "ground_state": {"method": "r²SCAN+U", "program": "dft", "energy_above_hull_meV_per_atom": 0, "magnetic_order": "ferromagnetic"}, "notes_on_the_results": {"notes": ["The conductivity would be 14% higher without four-phonon scattering, and 1% lower in the relaxation-time approximation.", "Our own correction for the longest sound waves, which phono3py's mesh samples poorly, gives 11% of the conductivity.", "The grains' walls are taken to scatter every phonon. The conductivity in grains includes 0.77 W/(m K) of tunnelling, which was calculated again with the walls' scattering added to the modes' widths. The values by axis within one grain include tunnelling.", "Tunnelling isn't calculated again for the mean values without four-phonon scattering and with one isotope of each element, but is held at 0.77 W/(m K).", "By the fitted force constants, the lowest optical mode at Γ is 127 cm⁻¹, with 51% of its kinetic energy on O (38% on O2 and 13% on O1) and 48% on F; and the lowest mode of the waves that double the cell, at q = (1/2, 0, 1/2), is 100 cm⁻¹, moving the atoms mostly along c, with 66% of its kinetic energy on V (39% on V2 and 27% on V1) and 30% on O (15% on O1 and 15% on O2). A mode can be low because its atoms are heavy, so these shares needn't show which atom is held most loosely.", "A separate calculation of its harmonic spectrum, by frozen waves, found no imaginary mode at its own wavevectors.", "The remaining notes are on the crystal's structure and ground state.", "The gap depends on the magnetic order: on the k-points of the final runs in r²SCAN+U, an order with opposed spins at +1.6 meV per V has a gap about 0.8 eV wider than the given order's."]}, "run_times": {"this_property": ["Drawing of randomly displaced supercells: 2 s on 4 vCPUs (AMD EPYC).", "r²SCAN+U single point, 122 runs (spin-polarised): from 41 s (36 atoms, 45 k-points) to 4.7 min (60 atoms, 80 k-points) on 16 vCPUs (AMD EPYC), summing to 3.1 h.", "PBEsol+U single point, 6 runs (12 atoms, spin-polarised): from 6 s (45 k-points, light settings) to 24 s (360 k-points) on 4 vCPUs (AMD EPYC), summing to 74 s.", "PBEsol+U search for the lowest filling of the orbitals, 2 runs (12 atoms, 3×3×3 k-mesh, spin-polarised, light settings): 5 to 33 s each on 4 vCPUs (AMD EPYC).", "PBEsol+U relaxation (12 atoms, 192 k-points, spin-polarised, 8 steps): 16 s on 16 vCPUs (AMD EPYC).", "PBEsol+U single point with band energies (12 atoms, 288 k-points, bands at 176 k-points, spin-polarised): 13 s on 16 vCPUs (AMD EPYC).", "PBEsol+U single point with band energies (12 atoms, 288 k-points, bands at 4 k-points, spin-polarised): 14 s on 4 vCPUs (AMD EPYC).", "PBEsol+U DFPT permittivity and Born charges with their ground state (12 atoms, 192 k-points, further k-points of its own for the field's response, spin-polarised): 43 s on 16 vCPUs (AMD EPYC).", "phono3py and FourPhonon, phonon Boltzmann transport with three-phonon scattering and randomly sampled four-phonon processes, after a fit of force constants to given forces (12 atoms, 686 three-phonon q-points): 4.5 min on 16 vCPUs (AMD EPYC).", "Together these used 52 vCPU-hours."]}}